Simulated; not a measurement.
{"formula": "ZnFe2F6", "space_group": "P4_2/mnm", "property": "phonon spectrum", "method": {"name": "harmonic phonons by finite displacements in r²SCAN+U", "program": "The DFT code for the forces and phonopy 4.13 for the interpolation, with our own scripts for the force constants and sums", "known_error": "In our tests of r²SCAN on magnetic insulators, mostly with a U, the highest optical frequency at Γ, without any longitudinal shift, was typically 1% from the measured one and at worst 35% (17 crystals), and the entropy, which lacks the spins' part, up to 22% too low (4)."}, "notes": ["The force constants are from frozen waves at 6 distinct wavevectors, on a superlattice that is at least 9 Å across.", "The LO–TO splitting is from Born charges and ε∞ found by perturbation theory with PBEsol+U, on the crystal as relaxed in PBEsol+U, with a U of 3.5 eV on Fe, so the longitudinal modes and the highest frequency are less sure than the rest.", "The optical frequencies at Γ are without the shift of the longitudinal modes.", "On a superlattice under 10 Å across the displacements may be off by 5% or more, since it has few of the long waves on which they rest.", "The sums over the modes are given whether or not the crystal survives to each temperature, and leave out anharmonicity, thermal expansion and the spins' part.", "An instability between the calculated wavevectors could be missed, as could a weak one to a uniform strain.", "The Debye temperature is that of a Debye spectrum with the same mean frequency, and can lie far from the usual one, which rests on the sound waves.", "The dispersion's lines are in the reciprocal axes of the conventional cell, and run from Γ up to the wave that doubles the primitive cell. A point with * is interpolated, which is least sure for the lowest branches, and can make a real mode imaginary. At ζ = 0 the longitudinal modes have their shift for that direction. On a superlattice under 10 Å across, a low mode with * can be off by half or more, as one was in our test of HfVGe.", "The remaining notes are on the crystal's structure and ground state.", "In our tests on five chlorides and bromides, the gap in r²SCAN with a U was up to 1.5 eV too narrow. We have tested no fluoride, whose gap may be several eV too narrow.", "r²SCAN+U can choose the wrong magnetic order, or give one to a crystal that really has none."], "values": {"has_imaginary_modes": false, "highest_frequency_cm-1": 525, "optical_frequencies_at_gamma_cm-1": [62, 89, 89, 103, 103, 118, 130, 132, 150, 150, 159, 159, 170, 170, 189, 194, 204, 204, 208, 209, 209, 210, 228, 229, 247, 253, 253, 261, 261, 297, 297, 303, 309, 309, 332, 349, 351, 352, 355, 386, 393, 393, 397, 397, 410, 410, 452, 452, 478, 486, 510], "highest_longitudinal_frequency_at_gamma_cm-1": 524, "frequencies_at_zone_boundary_cm-1": {"Z": [47, 47, 48, 48, 83, 83, 107, 107, 126, 126, 159, 159, 162, 162, 164, 164, 166, 166, 170, 170, 170, 170, 222, 222, 240, 240, 247, 247, 259, 259, 264, 264, 284, 284, 315, 315, 337, 337, 351, 351, 370, 370, 390, 390, 400, 400, 409, 409, 457, 457, 468, 468, 503, 503], "M": [68, 68, 88, 88, 93, 93, 98, 98, 137, 137, 143, 143, 144, 144, 147, 147, 157, 157, 171, 171, 211, 211, 220, 220, 234, 234, 244, 244, 254, 254, 302, 302, 307, 307, 311, 311, 317, 317, 321, 321, 337, 337, 392, 392, 394, 394, 407, 407, 463, 463, 475, 475, 482, 482], "A": [73, 73, 82, 82, 84, 84, 141, 141, 143, 143, 147, 147, 148, 148, 149, 149, 153, 153, 157, 157, 180, 180, 185, 185, 253, 253, 266, 266, 281, 281, 288, 288, 298, 298, 302, 302, 317, 317, 329, 329, 335, 335, 390, 390, 397, 397, 407, 407, 463, 463, 474, 474, 483, 483], "X": [90, 90, 106, 106, 113, 113, 118, 118, 124, 124, 134, 134, 160, 160, 166, 166, 167, 167, 186, 186, 187, 187, 195, 195, 247, 247, 250, 250, 252, 252, 255, 255, 296, 296, 306, 306, 310, 310, 319, 319, 337, 337, 374, 374, 409, 409, 415, 415, 471, 471, 475, 475, 522, 522], "R": [98, 98, 103, 103, 110, 110, 120, 120, 122, 122, 151, 151, 157, 157, 162, 162, 175, 175, 179, 179, 183, 183, 190, 190, 229, 229, 237, 237, 269, 269, 282, 282, 284, 284, 297, 297, 312, 312, 328, 328, 330, 330, 390, 390, 393, 393, 421, 421, 455, 455, 497, 497, 514, 514]}, "dispersion_cm-1": {"(ζ, 0, 0)": {"ζ = 0": [0, 0, 0, 62, 89, 90, 103, 103, 118, 130, 132, 150, 152, 159, 159, 170, 189, 194, 204, 204, 208, 209, 209, 210, 221, 228, 229, 247, 253, 253, 261, 262, 297, 297, 303, 309, 309, 332, 349, 351, 352, 355, 386, 393, 393, 397, 399, 410, 452, 452, 478, 486, 510, 524], "ζ = 1/4*": [48, 71, 84, 90, 94, 99, 104, 117, 119, 120, 133, 147, 152, 159, 167, 170, 171, 174, 189, 191, 197, 209, 209, 220, 226, 230, 246, 250, 253, 255, 256, 264, 293, 300, 303, 306, 316, 321, 324, 325, 336, 354, 355, 396, 402, 403, 422, 432, 452, 453, 479, 482, 515, 525], "ζ = 1/2": [90, 90, 106, 106, 113, 113, 118, 118, 124, 124, 134, 134, 160, 160, 166, 166, 167, 167, 186, 186, 187, 187, 195, 195, 247, 247, 250, 250, 252, 252, 255, 255, 296, 296, 306, 306, 310, 310, 319, 319, 337, 337, 374, 374, 409, 409, 415, 415, 471, 471, 475, 475, 522, 522]}, "(ζ, ζ, 0)": {"ζ = 0": [0, 0, 0, 62, 89, 90, 103, 103, 118, 130, 132, 150, 152, 159, 159, 170, 189, 194, 204, 204, 208, 209, 209, 210, 221, 228, 229, 247, 253, 253, 261, 262, 297, 297, 303, 309, 309, 332, 349, 351, 352, 355, 386, 393, 393, 397, 399, 410, 452, 452, 478, 486, 510, 524], "ζ = 1/4*": [47, 66, 85, 97, 105, 108, 113, 118, 125, 133, 137, 146, 148, 152, 154, 161, 166, 176, 177, 183, 185, 202, 216, 224, 229, 232, 248, 249, 253, 253, 256, 287, 294, 299, 303, 306, 308, 315, 322, 336, 340, 356, 365, 394, 396, 409, 416, 419, 452, 458, 481, 485, 498, 519], "ζ = 1/2": [68, 68, 88, 88, 93, 93, 98, 98, 137, 137, 143, 143, 144, 144, 147, 147, 157, 157, 171, 171, 211, 211, 220, 220, 234, 234, 244, 244, 254, 254, 302, 302, 307, 307, 311, 311, 317, 317, 321, 321, 337, 337, 392, 392, 394, 394, 407, 407, 463, 463, 475, 475, 482, 482]}, "(0, 0, ζ)": {"ζ = 0": [0, 0, 0, 62, 89, 89, 103, 103, 118, 130, 132, 150, 150, 159, 159, 170, 170, 189, 194, 204, 204, 208, 209, 209, 210, 229, 231, 247, 253, 253, 261, 261, 297, 297, 309, 309, 332, 349, 351, 351, 352, 386, 393, 393, 397, 397, 410, 410, 452, 452, 466, 480, 486, 510], "ζ = 1/4*": [24, 24, 55, 68, 71, 71, 103, 118, 118, 141, 147, 152, 152, 157, 160, 160, 168, 168, 181, 185, 185, 204, 215, 227, 227, 227, 237, 252, 252, 261, 261, 262, 290, 290, 313, 313, 332, 345, 350, 351, 357, 381, 392, 392, 399, 399, 409, 409, 450, 461, 465, 472, 495, 509], "ζ = 1/2": [47, 47, 48, 48, 83, 83, 107, 107, 126, 126, 159, 159, 162, 162, 164, 164, 166, 166, 170, 170, 170, 170, 222, 222, 240, 240, 247, 247, 259, 259, 264, 264, 284, 284, 315, 315, 337, 337, 351, 351, 370, 370, 390, 390, 400, 400, 409, 409, 457, 457, 468, 468, 503, 503]}}, "density_of_states": {"bin_width_cm-1": 40, "percent_of_modes": [0, 3, 12, 14, 13, 6, 11, 12, 8, 6, 5, 5, 5, 0]}, "mean_frequency_cm-1": 258, "mean_frequency_by_element_cm-1": {"Zn": 189, "Fe": 217, "F": 283}, "debye_temperature_of_the_mean_frequency_K": 494, "widest_gap_cm-1": 0, "zero_point_energy_meV_per_atom": 47.9, "vibrational_free_energy_meV_per_atom": {"50 K": 48, "100 K": 46, "200 K": 34, "298 K": 13, "600 K": -92, "1000 K": -289}, "vibrational_entropy_J_per_K_mol_atoms": {"50 K": 1.6, "100 K": 6.4, "200 K": 16.6, "298 K": 24.7, "600 K": 40.7, "1000 K": 53.2}, "isochoric_heat_capacity_J_per_K_mol_atoms": {"50 K": 3.8, "100 K": 10.7, "200 K": 18.5, "298 K": 21.6, "600 K": 24.0, "1000 K": 24.6}, "isochoric_specific_heat_at_298_K_J_per_g_K": 0.666, "mean_on_site_force_constant_N_per_m": {"Zn": 172, "Fe": 191, "F": 107}, "rms_displacement_along_one_axis_at_298_K_Å": {"Zn": 0.086, "Fe": 0.083, "F": 0.11}, "rms_displacement_along_one_axis_at_0_K_Å": {"Zn": 0.042, "Fe": 0.043, "F": 0.064}, "rms_displacement_by_axis_at_298_K_Å": {"Zn": {"c": 0.08, "perpendicular to c": 0.089}, "Fe": {"c": 0.078, "perpendicular to c": 0.086}, "F": {"c": 0.095, "perpendicular to c": 0.117}}}, "structure": {"cell": {"a": 4.701, "c": 9.768}, "sites": [["Zn", "2a", 0, 0, 0], ["Fe", "4e", 0, 0, 0.3336], ["F", "4f", 0.2987, 0.2987, 0], ["F", "8j", 0.3022, 0.3022, 0.3373]], "relaxed_in": "r²SCAN+U (U = 2.5 eV on Fe)", "starting_structure": "a calculated one from the Alexandria database"}, "ground_state": {"method": "r²SCAN+U", "program": "dft", "energy_above_hull_meV_per_atom": 4, "magnetic_order": "antiferromagnetic"}, "notes_on_the_results": {"notes": ["The zone's boundary is listed only where a wave doubles the cell. The softest mode there has 40% of its kinetic energy on Fe, 38% on F and 22% on Zn, and moves the atoms mostly perpendicular to c.", "The spectrum has no gap wider than 6 cm⁻¹.", "The forces are those of its calculated antiferromagnetic order at 0 K."]}, "run_times": {"this_property": ["r²SCAN+U single point (18 atoms, 64 k-points, spin-polarised): 31 s on 4 vCPUs (AMD EPYC).", "r²SCAN+U single point, 41 runs (spin-polarised): from 21 s (18 atoms, 64 k-points) to 88 s (36 atoms, 32 k-points) on 16 vCPUs (AMD EPYC), summing to 37 min.", "PBEsol+U single point, 5 runs (18 atoms, spin-polarised): from 10 s (32 k-points, light settings) to 32 s (192 k-points) on 4 vCPUs (AMD EPYC), summing to 83 s.", "PBEsol+U search for the lowest filling of the orbitals, 2 runs (18 atoms, 18 k-points, spin-polarised, light settings): 10 to 28 s each on 4 vCPUs (AMD EPYC).", "PBEsol+U relaxation (18 atoms, 75 k-points, spin-polarised, 5 steps): 13 s on 16 vCPUs (AMD EPYC).", "PBEsol+U single point with band energies (18 atoms, 192 k-points, bands at 58 k-points, spin-polarised): 37 s on 16 vCPUs (Intel Xeon).", "PBEsol+U single point with band energies (18 atoms, 192 k-points, bands at 3 k-points, spin-polarised): 32 s on 4 vCPUs (AMD EPYC).", "PBEsol+U DFPT permittivity and Born charges with their ground state (18 atoms, 64 k-points, 64-point k-mesh for the field's response in a reduced basis, spin-polarised): 2.5 min on 16 vCPUs (AMD EPYC).", "phonopy, phonon spectrum and thermal properties from given force constants (18 atoms): 2 s on 4 vCPUs (AMD EPYC).", "phonopy, phonon density of states from given force constants (18 atoms): 3 s on 4 vCPUs (AMD EPYC).", "phonopy, phonon dispersion from given force constants (18 atoms): 2 s on 4 vCPUs (AMD EPYC).", "Together these used 11 vCPU-hours."]}}